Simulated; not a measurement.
{"formula": "Ba2Ca3InAl5", "space_group": "P-6m2", "property": "Bader charges", "method": {"name": "r²SCAN, with Bader's analysis of the density", "program": "our DFT code", "known_error": "In our tests on over 100 crystals, our DFT code's and VASP's mean charges of an element differed by 0.01 e in the median, and by about 0.3 e at most, in perchlorates, where our DFT code's match a calculation with all the electrons."}, "notes": ["Sites are numbered by element in the order of the structure's list, and are given only where an element's atoms differ by 0.05 e or more.", "A Bader charge is not an oxidation state: in a salt it's usually smaller, and in an alloy it also counts how the atoms share the space.", "Our own script averages the atoms' charges, and gives any maximum of the density on a bond between two like atoms of a non-metal or metalloid to those atoms.", "Electrons between the atoms, as in an electride, count as an atom's unless the density has a maximum there."], "values": {"mean_charges_e": {"Ba": 1.03, "Ca": 1.29, "In": -2.11, "Al": -0.76}, "charges_of_unlike_sites_e": {"Al1": -0.99, "Al2": -0.61}, "mean_basin_volumes_Å3": {"Ba": 30.9, "Ca": 16.6, "In": 57.3, "Al": 28.5}}, "structure": {"cell": {"a": 5.77, "c": 10.803}, "sites": [["Ba", "2g", 0, 0, 0.1915], ["Ca", "1c", "1/3", "2/3", 0], ["Ca", "2i", "2/3", "1/3", 0.3357], ["In", "1e", "2/3", "1/3", 0], ["Al", "2h", "1/3", "2/3", 0.3065], ["Al", "3k", 0.1618, 0.8382, 0.5]], "relaxed_in": "r²SCAN", "starting_structure": "a calculated one from the Open Quantum Materials Database"}, "ground_state": {"method": "r²SCAN", "program": "our DFT code", "energy_above_hull_meV_per_atom": 9, "magnetic_order": "none"}, "run_times": {"this_property": ["Our DFT code, r²SCAN single point with Bader charges (11 atoms, 405 k-points): 30 s on 4 vCPUs (AMD EPYC)."]}}